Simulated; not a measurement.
{"formula": "Zr4GeC2Bi", "space_group": "P-6m2", "property": "plasma frequency and Fermi velocity", "method": {"name": "r²SCAN", "program": "The DFT code and BoltzTraP2 26.3.1", "known_error": "In our tests on 28 metals, its plasma frequencies missed the measured ones by 13% in the median and were mostly too high, most of all in the magnets Fe and FeSn, at 1.7 and 2.6 times the measured."}, "notes": ["BoltzTraP2 interpolated the bands from 300 irreducible k-points. The sums over the Fermi surface are at 300 K, without spin–orbit coupling. The plasma frequency is Drude's, unscreened. All electrons are taken to have one mean free path λ, which isn't calculated. Correlations that make electrons heavier are left out."], "structure": {"cell": {"a": 3.403, "c": 14.095}, "sites": [["Zr", "2g", 0, 0, 0.3263], ["Zr", "2h", "1/3", "2/3", 0.1506], ["Ge", "1a", 0, 0, 0], ["C", "2i", "2/3", "1/3", 0.2395], ["Bi", "1d", "1/3", "2/3", 0.5]], "relaxed_in": "r²SCAN", "starting_structure": "a calculated one from the Open Quantum Materials Database"}, "values": {"plasma_frequency_eV": 5.07, "rms_fermi_velocity_1e5_m_per_s": 6.16, "resistivity_times_mean_free_path_1e-16_ohm_m2": 12.4, "lowest_plasma_frequency_eV": 2.72, "highest_plasma_frequency_eV": 5.9, "resistivity_times_mean_free_path_along_best_axis_1e-16_ohm_m2": 9.28, "resistivity_times_mean_free_path_along_worst_axis_1e-16_ohm_m2": 38.1}, "ground_state": {"method": "r²SCAN", "program": "dft", "energy_above_hull_meV_per_atom": 72, "magnetic_order": "none"}, "notes_on_the_results": {"notes": ["The plasma frequency is 5.90 eV in the ab plane and 2.72 along c, with a root mean square of 5.07. On their own k-mesh, these sums have 0.46 states per eV and atom at the Fermi level.", "The resistivity times λ is 9.28 × 10⁻¹⁶ Ω m² in the ab plane and 38.1 along c, with a harmonic mean of 12.4."]}, "run_times": {"this_property": ["r²SCAN single point with band energies, 2 runs (8 atoms, 432 k-points): 15 s (bands at 72 k-points) and 25 s (bands at 120 k-points) on 4 vCPUs (AMD EPYC).", "r²SCAN single point with band energies, 3 runs (8 atoms, 432 k-points): from 8 s to 15 s (both of those: bands at 320 k-points) on 16 vCPUs, summing to 37 s.", "BoltzTraP2, band interpolation and Boltzmann transport, 3 runs (8 atoms, 7 bands): from 6 s (120 irreducible k-points) to 8 s (72 irreducible k-points) on 4 vCPUs (AMD EPYC), summing to 20 s.", "Together these used 14 vCPU-minutes."]}}